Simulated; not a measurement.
{"formula": "BaIn2O4", "space_group": "P2_1/c", "property": "the band gap in the modified Becke–Johnson potential, a semilocal stand-in for a hybrid", "method": {"name": "the mBJ potential, starting from the crystal as relaxed in r²SCAN", "program": "VASP 6.6.1", "run_in": "mBJ", "in_general": "Tran and Blaha's potential (2009) is made for gaps. It is self-consistent on the ground state's structure and magnetic order, without spin–orbit coupling. In our tests against measured gaps, it erred by 0.2 eV without bias for 29 common s–p semiconductors, where r²SCAN was 0.55 too low. mBJ averaged 0.7 too low for wide-gap insulators, 0.4 for empty d shells and 1.3 for copper(I). Open d shells can be far off. VASP gives the potential and its levels, and our own scripts find the band edges.", "caveats": ["The authors of mBJ fitted its two parameters to the measured band gaps of 23 solids, and this crystal may have been among them."]}, "values": {"band_gap_in_mBJ_in_eV": 2.87, "excess_of_the_least_direct_gap_over_the_band_gap_in_mBJ_in_eV": 0}, "structure": {"cell": {"a": 10.424, "b": 5.847, "c": 14.478, "beta": 110.06}, "sites": [["Ba", "4e", 0.0799, 0.2438, 0.4384], ["Ba", "4e", 0.2461, 0.7436, 0.3092], ["In", "4e", 0.0821, 0.2433, 0.1864], ["In", "4e", 0.2729, 0.7496, 0.5701], ["In", "4e", 0.3784, 0.2457, 0.6929], ["In", "4e", 0.4445, 0.2462, 0.4462], ["O", "4e", 0.0089, 0.0175, 0.2677], ["O", "4e", 0.0914, 0.6948, 0.4463], ["O", "4e", 0.1881, 0.0419, 0.6149], ["O", "4e", 0.2155, 0.5069, 0.6543], ["O", "4e", 0.2833, 0.2025, 0.8168], ["O", "4e", 0.367, 0.5755, 0.9803], ["O", "4e", 0.419, 0.0523, 0.065], ["O", "4e", 0.4614, 0.5958, 0.1917]], "relaxed_in": "r²SCAN", "starting_structure": "a calculated one from the Materials Project"}, "notes_on_the_results": {"notes": ["Band gap in mBJ, by VASP, on the structure that r²SCAN gave: 2.87 eV, direct, at Γ.", "The potential's strength c, which follows from the cell's mean of |∇ρ|/ρ, is 1.38. Becke and Johnson's own potential has c = 1.", "Band gap in r²SCAN itself, by our DFT code in the ground state: 1.86 eV, direct, at Γ."]}, "run_times": {"this_calculation": ["VASP, mBJ ground state and band-edge search (56 atoms, 12 k-points): 2.2 h on 16 vCPUs (Intel Xeon)."]}}